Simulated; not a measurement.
{"formula": "NiPd14Cu", "space_group": "Amm2", "property": "electric field gradients and quadrupole couplings", "method": {"name": "r²SCAN", "program": "dft", "known_error": "In our tests on 74 crystals, none a known magnet or with a U, 83 quadrupole couplings lay typically 10% from the measured ones, but small ones can be far off, and in four salts with nearly degenerate d orbitals Fe's Mössbauer splittings were mostly 1.6 to 3 times too large."}, "notes": ["The gradients are those of the magnetic state, whose order, uneven filling of the orbitals or slight distortion can give a site a gradient or an asymmetry that the structure's symmetry forbids.", "The remaining notes are on the crystal's structure and ground state.", "r²SCAN can give a metal moments that are too large, or that the real one lacks, and can choose the wrong order."], "caution": "Some of these results are doubtful; see the notes after them.", "values": {"sites": null}, "structure": {"cell": {"a": 8.969, "b": 5.5, "c": 9.475}, "sites": [["Ni", "2a", 0, 0, 0], ["Pd", "2b", 0.5, 0, 0.1551], ["Pd", "2b", 0.5, 0, 0.6554], ["Pd", "4c", 0.2473, 0, 0.3239], ["Pd", "4c", 0.2476, 0, 0.8236], ["Pd", "4d", 0, 0.2503, 0.2456], ["Pd", "4e", 0.5, 0.2498, 0.4064], ["Pd", "8f", 0.2393, 0.2494, 0.0707], ["Cu", "2a", 0, 0, 0.4916]], "relaxed_in": "r²SCAN", "starting_structure": "a calculated one from the Alexandria database"}, "ground_state": {"method": "r²SCAN", "program": "dft", "energy_above_hull_meV_per_atom": 26, "magnetic_order": "ferromagnetic"}, "notes_on_the_results": {"notes": ["The gradients are for atoms at rest. Vzz is the tensor's principal value of largest size, in 10²¹ V/m², and η its asymmetry. C_Q is the size of eQVzz/h, for ⁶³Cu, which has spin 3/2 and Q = −220 mb (Stone, IAEA, INDC(NDS)-0833, 2021). A site's number counts its element's sites in the structure's order. None is given as a value, since a gradient at Cu didn't settle.", "The gradient at Cu didn't settle, since its Vzz of about +0.84 changes by 0.33 on a coarser mesh of k-points.", "Vzz at other sites: Ni −1.58, Pd1 −1.28, Pd2 −1.00 (with η = 0.90, so of unsure sign), Pd3 −1.18, Pd4 −0.79, Pd5 +1.79 (with η = 0.99, so of unsure sign), Pd6 +0.96 (with η = 0.85, so of unsure sign), Pd7 +1.34. Vzz at Ni, Pd2, Pd3, Pd4, Pd5 and Pd7 is unsure, since it changes much with the k-points.", "At another element's site that isn't called unsure, a coarser mesh of k-points may change the gradient by up to a quarter, or by 0.04 × 10²¹ V/m² where it is small."]}, "run_times": {"this_property": ["r²SCAN single point with electric field gradients, 2 runs (16 atoms, spin-polarised): 5.2 min (384 k-points) and 5.2 min (864 k-points) on 16 vCPUs."]}}